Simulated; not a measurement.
{"formula": "Sr2Rh5Sn4", "space_group": "Fmmm", "property": "optical response and colour of a metal", "method": {"name": "r²SCAN", "program": "dft", "known_error": "In our tests on 21 metals, its reflectance near 633 nm missed the measured one by 4 percentage points in the median, but by 19 to 28 in copper, TiN and AuAl₂, and in an earlier test by 38 in VN."}, "notes": ["The spectrum is that of independent particles, without local fields or spin–orbit coupling. The free electrons' damping isn't calculated, but taken as 0.1 eV. The transitions between bands are smeared by 0.1 eV, and their lifetimes, which would smooth peaks and dips, are left out.", "A reflectance is a flat surface's at normal incidence, and the colour is that of its mirror reflection in daylight. They and ε are means over polarisations. The film is free-standing and has that mean ε, and the sunlight is AM1.5G. The sphere is far smaller than the wavelength, and a value for a range is a mean over photon energy.", "The lowest plasmon is taken as the first energy at which ε₁ rises through zero with an ε₂ under 2, or under 5 if that zero is sharp. The strongest peak of energy loss can lie far higher. Over 8 eV ε₁ often grazes zero, so the plasmon can be many eV wide, and another zero could have counted. Its energy hasn't been tested against measurement."], "values": {"unscreened_plasma_energy_of_free_electrons_eV": 3.36, "least_unscreened_plasma_energy_over_polarisations_eV": 1.98, "polarisation_of_plasmon_and_onset": "along c", "lowest_plasmon_eV": 11.73, "interband_onset_eV": null, "reflectance_percent": {"450 nm": 43, "550 nm": 49, "633 nm": 55, "650 nm": 56}, "permittivity_at_633_nm": {"ε1": -2.5, "ε2": 13}, "interband_ε2": {"0.5 eV": 59, "0.75 eV": 52, "1 eV": 30, "1.25 eV": 18, "1.5 eV": 15, "2 eV": 12, "3 eV": 8.0, "5 eV": 5.9}, "plasmonic_quality_−ε1/ε2_at_633_nm": 0.19, "colour_CIELAB": {"L*": 76, "a*": 2, "b*": 7, "C*": 7}, "sunlight_absorbed_by_an_opaque_piece_percent": 45, "daylight_through_a_10_nm_film_percent": 37, "width_of_hyperbolic_range_eV": 0.0, "absorption_of_a_small_sphere_in_water_um2_per_um3": {"400 to 700 nm": 23, "700 to 1350 nm": 5.2}, "mean_interband_ε2_from_800_to_2500_nm": 33}, "structure": {"cell": {"a": 6.014, "b": 10.368, "c": 15.543}, "sites": [["Sr", "8i", 0, 0, 0.3762], ["Rh", "4a", 0, 0, 0], ["Rh", "8e", 0.25, 0.25, 0], ["Rh", "8f", 0.25, 0.25, 0.25], ["Sn", "16m", 0, 0.162, 0.1282]], "relaxed_in": "r²SCAN", "starting_structure": "a calculated one from the Alexandria database"}, "ground_state": {"method": "r²SCAN", "program": "dft", "energy_above_hull_meV_per_atom": 32, "magnetic_order": "none"}, "notes_on_the_results": {"notes": ["The free electrons' plasma energy is 3.36 eV (2.4 along a, 2.0 along b and 4.9 along c). The plasmon is given for light polarised along c, where the crystal conducts best. That polarisation's ε₁ first rises through zero at 4.34 eV, but with an ε₂ of 6.0 that is too damped to count as a plasmon. The lowest zero that is sharp, or has little loss, is the plasmon at 11.73 eV.", "For light polarised along c, the ε₂ of the transitions between bands is already over 1 at 0.3 eV, the lowest energy that is looked at, so no onset is given. A clear window, in which it stays under 1 just above the plasmon, is looked for only where the plasmon lies under 5 eV.", "At 633 nm, by axis, ε is 2.5 + 16i along a, 0.76 + 14i along b and −11 + 9.1i along c. Depending on the polarisation, it reflects 47% along a, 47% along b and 71% along c, a contrast of 24 points.", "The absorption of a small sphere of it in water has no strong, clear peak between 0.5 and 5 eV, but rises to 61 μm² per μm³ by 5 eV. The sphere's plasmon needs ε₁ near −3.5 and a small ε₂.", "From 0.41 eV to 4.34 eV, ε₁ is negative for one polarisation and positive for another, and that is the widest of several such stretches. But to count as hyperbolic it has to be larger in size than ε₂ in both, and no such range is 0.05 eV wide. Within that stretch it comes nearest at 0.88 eV, where ε is 3.7 + 31i along a, 12 + 20i along b and −79 + 72i along c."]}, "run_times": {"this_property": ["r²SCAN single point with independent-particle optics (11 atoms, 240 k-points, 120-point k-mesh for the optics, 186 bands, k·p interpolation between the k-points): 3.2 min on 4 vCPUs (AMD EPYC)."]}}